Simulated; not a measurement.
{"formula": "YU3P4", "space_group": "Cmmm", "property": "orbital make-up of the electronic states", "method": {"name": "r²SCAN, with Löwdin's projections of the states", "program": "our DFT code", "known_error": "In our tests on 61 crystals, our DFT code and VASP agreed within 0.05 eV on a centre and 1 point on a share nine times in ten, but another choice of orbitals often changes a share by 10 to 60% of itself, and typically moves a centre by 0.1 eV, or by 0.3 for an early metal's d and 0.7 for a metal's p."}, "notes": ["Our DFT code projects the states on free atoms' orbitals, made orthogonal by Löwdin's method, and our own script averages over energy, so counts and shares are approximate.", "A shell's centre is the mean energy of the middle 80% of its filled states, over all its element's atoms, and its marks are the means around their 10% and 90% points. Its count includes its share of the bonds, so a formally empty shell has one too.", "Energies are from the Fermi level, and states are counted down to −12 eV, or −17 for Y 4d, U 6d and P 3p. A shell may have gaps between its marks, so its centre is a mean and needn't be a level. Weight in a distant band can pull a mark far out, and the centre too.", "In reality the 5f states of U are much changed by spin–orbit coupling and by correlation, which are left out, so their figures are only a rough guide.", "Densities of states are of both spins, and are converged to about 5%, except beside narrow peaks and in dips. Those at the Fermi level are averaged over about 0.1 eV, so beside a steep edge they take in its tail.", "The rest of the states lies in shells that aren't named, such as most elements' outer s, or in no orbital, as between the atoms. Most metals' empty p shells aren't projected on, so their neighbours' counts and shares take in part of that weight.", "The d shells of Y and U are wide enough to take in part of the neighbours' states, so their weight in the filled states and at the Fermi level can be too high.", "The remaining notes are on the crystal's structure and ground state.", "A partly filled 5f shell has several states in r²SCAN, and a calculation can end in one that is up to 0.1 eV per atom above the lowest, with another gap and another ranking of the magnetic orders. In our tests, r²SCAN's volumes for metals with moments on uranium ran from 4% too small to 7% too large.", "DFT can miss strong correlation in the 5f bands of uranium, so the real states at the Fermi level may be quite different.", "r²SCAN can give a metal moments that are too large, or that the real one lacks, and can choose the wrong order."], "caution": "The crystal's structure or ground state is in some doubt; see the notes after the results.", "values": {"filled_shells": {"Y 4d": {"electrons_per_atom": 1.9, "centre_eV": null, "lower_mark_eV": null, "upper_mark_eV": -0.5}, "U 6d": {"electrons_per_atom": 2.6, "centre_eV": null, "lower_mark_eV": null, "upper_mark_eV": -0.7}, "U 5f": {"electrons_per_atom": 2.9, "centre_eV": -0.62, "lower_mark_eV": -2.4, "upper_mark_eV": -0.2}, "P 3p": {"electrons_per_atom": 3.6, "centre_eV": -2.8, "lower_mark_eV": -4.2, "upper_mark_eV": -1.9}}, "states_at_the_fermi_level_per_eV_per_atom": 0.67, "mean_states_per_eV_per_atom_in_ranges_from_the_fermi_level": {"−1.5 to 0 eV": 0.76, "−0.3 to 0 eV": 1.08, "0 to 0.3 eV": 0.41, "0 to 1.5 eV": 1.22}, "shares_at_the_fermi_level_percent": {"U 5f": 70, "U 6d": 16, "Y 4d": 8, "P 3p": 5, "the rest": 1}, "states_at_the_fermi_level_per_eV_per_atom_of_its_element": {"Y 4d": 0.41, "U 6d": 0.29, "U 5f": 1.25, "P 3p": 0.061}}, "structure": {"cell": {"a": 8.156, "b": 11.435, "c": 3.963}, "sites": [["Y", "2a", 0, 0, 0], ["U", "2b", 0.5, 0, 0], ["U", "4f", 0.25, 0.25, 0.5], ["P", "4h", 0.2515, 0, 0.5], ["P", "4i", 0, 0.2483, 0]], "relaxed_in": "r²SCAN", "starting_structure": "a calculated one from the Alexandria database"}, "ground_state": {"method": "r²SCAN", "program": "our DFT code", "energy_above_hull_meV_per_atom": 13, "magnetic_order": "ferromagnetic"}, "notes_on_the_results": {"notes": ["Part of Y 4d lies far down, among the s bands, which pull its lower mark down to −8.6 eV, and can pull its centre too, which comes out at −2.91 eV, so neither is given as a value.", "Part of U 6d lies far down, among the s bands, which pull its lower mark down to −9.8 eV, and can pull its centre too, which comes out at −3.41 eV, so neither is given as a value.", "Within 1.5 eV of the Fermi level the density of states, per eV and atom and averaged over about 0.1 eV, is highest (2.43) at +1.35 eV. Within 1.5 eV of the Fermi level it is lowest (0.081) at −1.25 eV.", "The remaining notes are on the crystal's structure and ground state.", "The ground state's moments on uranium are the spins alone, without the orbital moments that spin–orbit coupling brings. The real moments on uranium, and their order, may be quite different, and in many such metals they vanish."]}, "run_times": {"this_property": ["Our DFT code, r²SCAN single point with density of states (8 atoms, 324 k-points, 1,700-point k-mesh for the density of states, spin-polarised): 64 s on 16 vCPUs (Intel Xeon)."]}}